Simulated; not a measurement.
{"formula": "K2GeSe3", "space_group": "P-1", "property": "point defect", "of": {"defect": "As on Se's site", "site": ["Se", "2i", 0.2761, 0.9552, 0.4705]}, "method": {"name": "HSE06 supercell at one k-point, with the atoms held where r²SCAN+rVV10 left them after a search in PBEsol, and corrected for its size", "program": "VASP 6.6.1, with our DFT code for the band gap and the permittivities, and pydefect 0.10.1 for the correction", "known_error": "Only two deep acceptors' levels were checked, which were 0.06 and 0.13 eV deeper than measured."}, "notes": ["Charges from +3 to −1 were calculated, in a supercell of 48 atoms whose images lie 11.6 Å apart. There, at one mean-value k-point, away from Γ, VASP relaxed 18 defect structures with PBEsol, and then, with r²SCAN+rVV10, the best at each charge that the defect held. A relaxation stops, often at its first step in the second functional, once it is predicted to gain under 4 meV more in the first or 8 meV in the second, and that gain is counted. One that runs out of steps may have up to 50 meV left. The size correction (after Kumagai and Oba) uses a static permittivity of 6.7 to 8.1 by axis. Of three sites it is on the one that is lowest at a charge of −1, by 0.81 and 0.84 eV in PBEsol. Its other charges were started only there, and on another site its levels may differ.", "Only the nearest neighbours are listed, so longer bonds may be left out.", "The remaining notes are on the crystal's structure and ground state.", "The gap in r²SCAN+rVV10 is typically 20 to 30% too narrow, by our tests."], "caution": "Some of these results are doubtful; see the notes after them.", "structure": {"cell": {"a": 6.811, "b": 7.371, "c": 8.497, "alpha": 74.47, "beta": 72.64, "gamma": 66.77}, "sites": [["K", "2i", 0.1004, 0.2023, 0.1176], ["K", "2i", 0.3563, 0.5368, 0.3146], ["Ge", "2i", 0.3594, 0.0596, 0.6872], ["Se", "2i", 0.1564, 0.3874, 0.716], ["Se", "2i", 0.2761, 0.9552, 0.4705], ["Se", "2i", 0.3708, 0.8132, 0.921]], "relaxed_in": "r²SCAN+rVV10", "starting_structure": "a calculated one from the Materials Project"}, "values": {"host_band_gap_eV": 2.67, "stable_charges": [1, 0, -1], "transition_levels": [{"charges": "+1/0", "above_valence_band_eV": 0.95, "below_conduction_band_eV": 1.72}, {"charges": "0/-1", "above_valence_band_eV": 1.42, "below_conduction_band_eV": 1.25}]}, "ground_state": {"method": "r²SCAN+rVV10", "program": "our DFT code", "energy_above_hull_meV_per_atom": 0, "magnetic_order": "none"}, "notes_on_the_results": {"notes": ["VASP then ran HSE06 on four of the defect's structures and on the perfect cell, with the atoms held. Those are the states that were stable in r²SCAN or might become so, and the hybrid hasn't tested any other charge. The valence-band top is the perfect cell's highest level, moved by r²SCAN's step from its k-point to the true top, and the gap of 2.7 eV is HSE06's by our DFT code.", "As the Fermi level rises through the gap, the defect's charge goes from +1 to 0, then −1. (+1/0) lies 0.95 eV above the valence-band top and 1.72 eV below the conduction-band bottom. (0/−1) lies 1.42 eV above the valence-band top and 1.25 eV below the conduction-band bottom.", "Counting from the valence-band top, the study from r²SCAN+rVV10's energies, in the same gap, has (+1/0) at 0.76 eV; (0/−1) at 1.37 eV.", "At a charge of −1, it has 2 Ge at 2.42 Å and 2 K at 3.31 to 3.36 Å, where Se had 2 Ge at 2.42 to 2.46 Å and 2 K at 3.35 to 3.46 Å. At a charge of 0, with one unpaired electron and 67% of the atoms' spin on one As, it has 2 Ge at 2.44 Å and 2 K at 3.44 Å, where Se had 2 Ge at 2.42 to 2.46 Å and 2 K at 3.35 to 3.46 Å. At a charge of +1, it has 2 Ge at 2.42 to 2.55 Å, 1 Se at 2.54 Å and 1 K at 3.47 Å, where Se had 2 Ge at 2.42 to 2.46 Å and 1 K at 3.35 Å, and lies 0.4 Å off the site, and one Se atom has moved 0.9 Å towards the defect's site.", "At a charge of +3 at least one starting structure didn't settle, or rearranged the whole cell, and is left out.", "HSE06 often makes so wide a gap too narrow, by a few tenths of an eV or, in the widest, by over 2 eV, so levels may lie further from one edge or both than is given, and one just inside the true gap may be missed."]}, "run_times": {"this_property": ["Our DFT code, r²SCAN single point, 2 runs (12 atoms): 11 s (36 k-points) and 33 s (120 k-points) on 4 vCPUs (Intel Xeon 6975P-C).", "Our DFT code, r²SCAN single point with band energies, 2 runs (12 atoms): 13 s (60 k-points, bands at 4 k-points) and 25 s (36 k-points, bands at 106 k-points) on 4 vCPUs.", "Our DFT code, r²SCAN single point with band energies, 2 runs (12 atoms, 36 k-points): 9 s (bands at 45 k-points) and 24 s (bands at 53 k-points) on 16 vCPUs (AMD EPYC).", "Our DFT code, HSE06 single point with band energies (12 atoms, 36 k-points, bands at 3 k-points): 1.9 min on 32 vCPUs (AMD EPYC).", "Our DFT code, r²SCAN DFPT Γ-point phonons, permittivity and Born charges with their ground state (12 atoms, 48 k-points, further k-points of its own for the field's response): 46 s on 16 vCPUs (AMD EPYC).", "pydefect, finite-size charge corrections, 22 runs: 2 to 3 s each on 4 vCPUs (AMD EPYC), summing to 50 s.", "Its runs, timed or not, include those on the perfect crystal, and the semilocal search for the defect's structures."]}}